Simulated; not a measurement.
{"formula": "Ti2S3", "space_group": "R-3", "property": "surface energy and work function", "of": {"face": "(0 0 0 1)", "terminations": ["3 S, with 3 Ti at 1.45 Å beneath it as cut", "Ti, with 3 S at 1.44 Å beneath it as cut"]}, "method": {"name": "r²SCAN on a slab", "program": "dft", "known_error": "In our r²SCAN tests, work functions were 0.2 eV too low on average and up to 0.7 (37 faces of 16 crystals), and five elements' mean surface energies within 21% of measurement; compounds' are untested."}, "notes": ["The surface stress is rough: in our test on one face of a metal, it went from 0.8 to 1.9 N/m with the mesh and the thickness.", "The cut breaks 9.8 Ti–S (2.45 Å) and 3.3 Ti–Ti (2.88 Å) bonds per nm², for the two new faces together.", "The slab's two sides differ, so its energy and stress are their means, and any pair of numbers is in the order of the terminations.", "The slab is bare and stoichiometric. A learned potential (PET-OMat) chose its cut and starting positions, from which r²SCAN relaxed it, with its middle held. A reconstruction may have been missed, and no other thickness was tried.", "The remaining notes are on the crystal's structure and ground state.", "The crystal lies 17 meV per atom above another structure of this formula, one built by analogy with a form of Hf₂Se₃, in space group Cc."], "structure": {"cell": {"a": 5.947, "c": 17.326}, "sites": [["Ti", "3a", 0, 0, 0], ["Ti", "3b", 0, 0, 0.5], ["Ti", "6c", 0, 0, 0.1663], ["S", "18f", -0.0005, 0.331, 0.4163]], "relaxed_in": "r²SCAN", "starting_structure": "a calculated one from the Alexandria database", "slab": {"atoms": 30, "thickness_A": 17.3, "surface_cell": {"a": 5.95, "b": 5.95, "gamma": 120.0}}}, "values": {"mean_surface_energy_J_per_m2": 0.92, "work_function_eV": [5.63, 2.48], "mean_tensile_surface_stress_averaged_over_directions_N_per_m": -0.8, "outer_atoms_move_out_from_slab_middle_A": [{"S": -0.04}, {"Ti": -0.44}]}, "ground_state": {"method": "r²SCAN", "program": "dft", "energy_above_hull_meV_per_atom": 17, "magnetic_order": "none"}, "notes_on_the_results": {"notes": ["Another cut of this face gives 0.83 J/m²."]}, "run_times": {"this_property": ["The learned potential PET-OMat, first guess at the structure, which DFT may not use (10 atoms): 8 s on 4 vCPUs (Intel Xeon).", "The learned potential PET-OMat, screening and relaxations of candidate slabs, 3 runs (at most 112 atoms): from 39 s (1 face) to 6.4 min (13 faces) on 16 vCPUs (AMD EPYC), summing to 8.4 min.", "r²SCAN relaxation in a fixed cell, 5 runs (cell with vacuum): from 39 s (30 atoms, 49 k-points, 5 steps) to 2.0 min (70 atoms, 21 k-points, 6 steps) on 16 vCPUs (Intel Xeon), summing to 7.4 min.", "r²SCAN single point, 10 runs: from 40 s (30 atoms, 100 k-points, cell with vacuum) to 3.4 min (80 atoms, 27 k-points, cell with vacuum) on 16 vCPUs (Intel Xeon), summing to 17 min.", "Together these used 8.7 vCPU-hours.", "These runs were for 5 cuts of its faces together."]}}